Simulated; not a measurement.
{"material": "Al0.75Sc0.25N with Zr on 12.5% of the cation sites and compensating vacancies on 4.17% of the cation sites, stress-free", "wanted": "its permittivity, stiffness and piezoelectric constants", "series": ["Wurtzites with 6 Zr on cation sites and 2 cation vacancies, in a cell of 48 formula units, stress-free: the host changes", "Al0.75Sc0.25N with 6 X on cation sites and 2 cation vacancies, in a cell of 48 formula units, stress-free: the element X changes", "Al0.75Sc0.25N with 3n Zr on cation sites and n cation vacancies, in a cell of 48 formula units, stress-free: the number n changes"], "method": "Plane-wave PAW DFT in our DFT code, at 0 K, in a neutral periodic cell of 48 formula units, Al28Sc12Zr6N48, with a smooth cutoff centred at 570 eV (510 in HSE06). Structures were searched with the learned potential PET-MAD, and relaxed on the forces of r²SCAN+rVV10. The cations are in one fixed quasi-random arrangement. Vacancies and guest anions are on the lowest sites that a search of the stress-free phase found. The cell's a and c are relaxed, and it keeps its hexagonal shape. Values in r²SCAN, PBEsol, LDA and HSE06 are each relaxed again in that functional, on its own lattice. Gaps are between the last filled and the first empty level on four k-points that include Γ, after a search for lower electronic states. Optical permittivities and Born charges are by perturbation theory, on k-points that our DFT code refines. The ions' harmonic response, the stiffness and the Berry phases are by finite differences on the k-point (¼, ¼, ¼), and in HSE06 on those four points.", "definitions": "Permittivities are relative and at fixed strain, stiffnesses are at fixed field, and piezoelectric constants are the proper ones. All are those of one domain, with no part from moving walls, hopping defects or a change of phase. Axis 3 is c, from a cation to the anion that it bonds along c, and the tensors are averaged about it. d33f = e33/C33 and e31f = e31 − e33·C13/C33 are a clamped film's, kt² = e33²/(e33² + ε₀·ε33·C33), and the sound speed is the longitudinal one at open circuit. The effective polar frequency is that at which one vibration with all the Born charges' strength would give the ions' part of the permittivity. The shifts are means along axis 3, for a field or a strain along it, and linearity is tested only there. Coordinations are Hoppe's effective ones.", "known_errors": ["Mean errors of r²SCAN+rVV10 against measurements at room temperature, with marks that were set beforehand: undoped wurtzites' stiffness, 5% on 15 values (mark 10%); undoped wurtzites' piezoelectric constants, 17% on 6 values (mark 20%); undoped wurtzites' static permittivity, 8% on 5 values (mark 15%); AlScN's stiffness, 5% on 14 values (mark 10%) and 8% on 6 changes with doping (mark 50%); AlScN's piezoelectric constants e, 10% on 11 values (mark 20%) and 22% on 2 changes with doping (mark 50%); AlScN's piezoelectric constants d, 13% on 7 values (mark 30%); d33 in wurtzite alloys other than AlScN, 57% on 4 values (mark 30%), which misses; their gain in d33, 37% on 6 changes with doping (mark 50%); AlN alloys' coupling, 36% on 7 values (mark 30%) and 65% on 2 changes with doping (mark 50%), which misses; AlN alloys' sound speed, 6% on 5 values (mark 7%) and 20% on 3 changes with doping (mark 50%); AlN alloys' static permittivity, 19% on 8 values (mark 20%); wurtzites' optical permittivity, 12% on 11 values (mark 10%) and 37% on 5 changes with doping (mark 50%), which misses.", "For AlN and its alloys alone, the sizes were off by these amounts: static permittivity −35 to +15% (9 values); constants e −13 to +24% (14 values); constants d −22 to +28% (9 values); coupling −4 to +94% (7 values); stiffness −16 to +14% (19 values); optical permittivity −6 to −3% (3 values).", "Most alloys' measured values are films' or resonators', and laboratories differ by up to about half, so that error may not all be the method's. Strained films, GaN's piezoelectric constants and hosts other than AlN, GaN and ZnO weren't checked against measurements.", "Against denser k-meshes, in three alloys, the semilocal permittivities, stiffnesses and e33 moved by 0.2% at most, and the shears' e by under 2%.", "In 8 polar cells VASP, along our DFT code's patterns of shifts, differed on average by 12.6% in the ions' part of ε33, 1.2% in e33 and 0.3% in C33.", "In 12 nitride alloys, the standard deviation between two or three quasi-random arrangements was 0 to 8% in e33, 1 to 12% in d33f and 0 to 5% in ε33."], "phases": {"wurtzite": {"static_permittivity_33": {"r²SCAN+rVV10": 17.28, "r²SCAN": 17.44, "PBEsol": 18.9, "LDA": 18.48, "HSE06": 17.23}, "static_permittivity_11": {"r²SCAN+rVV10": 10.33, "r²SCAN": 10.36, "PBEsol": 10.95, "LDA": 10.79, "HSE06": 10.08}, "optical_permittivity_33": {"r²SCAN+rVV10": 5.56, "r²SCAN": 5.52, "PBEsol": 6.15, "LDA": 6.1, "HSE06": 5.24}, "optical_permittivity_11": {"r²SCAN+rVV10": 5.3, "r²SCAN": 5.27, "PBEsol": 5.79, "LDA": 5.76, "HSE06": 5.01}, "e33_C_per_m2": {"r²SCAN+rVV10": 2.94, "r²SCAN": 2.88, "PBEsol": 3.24, "LDA": 3.36, "HSE06": 3.0}, "e31_C_per_m2": {"r²SCAN+rVV10": -0.63, "r²SCAN": -0.59, "PBEsol": -0.68, "LDA": -0.73, "HSE06": -0.61}, "e15_C_per_m2": {"r²SCAN+rVV10": -0.18, "r²SCAN": -0.17, "PBEsol": -0.17, "LDA": -0.18, "HSE06": -0.16}, "d33_pm_per_V": {"r²SCAN+rVV10": 25.5, "r²SCAN": 24.5, "PBEsol": 36.6, "LDA": 37.6, "HSE06": 26.9}, "d31_pm_per_V": {"r²SCAN+rVV10": -8.6, "r²SCAN": -8.1, "PBEsol": -12.3, "LDA": -12.8, "HSE06": -8.9}, "d15_pm_per_V": {"r²SCAN+rVV10": -1.6, "r²SCAN": -1.5, "PBEsol": -1.7, "LDA": -1.7, "HSE06": -1.5}, "d33f_pm_per_V": {"r²SCAN+rVV10": 14.78, "r²SCAN": 14.52, "PBEsol": 18.88, "LDA": 18.79, "HSE06": 15.48}, "e31f_C_per_m2": {"r²SCAN+rVV10": -2.46, "r²SCAN": -2.35, "PBEsol": -3.02, "LDA": -3.21, "HSE06": -2.53}, "thickness_coupling_kt2_percent": {"r²SCAN+rVV10": 22.1, "r²SCAN": 21.3, "PBEsol": 26.8, "LDA": 27.8, "HSE06": 23.3}, "C33_GPa": {"r²SCAN+rVV10": 199, "r²SCAN": 198, "PBEsol": 172, "LDA": 179, "HSE06": 194}, "C11_GPa": {"r²SCAN+rVV10": 281, "r²SCAN": 280, "PBEsol": 267, "LDA": 279, "HSE06": 284}, "C12_GPa": {"r²SCAN+rVV10": 159, "r²SCAN": 155, "PBEsol": 156, "LDA": 166, "HSE06": 157}, "C13_GPa": {"r²SCAN+rVV10": 124, "r²SCAN": 121, "PBEsol": 124, "LDA": 132, "HSE06": 124}, "C44_GPa": {"r²SCAN+rVV10": 108, "r²SCAN": 108, "PBEsol": 104, "LDA": 108, "HSE06": 111}, "sound_speed_along_c_km_per_s": {"r²SCAN+rVV10": 8.28, "r²SCAN": 8.25, "PBEsol": 7.93, "LDA": 8.04, "HSE06": 8.24}, "gap_eV": {"r²SCAN+rVV10": 2.81, "r²SCAN": 2.83, "PBEsol": 2.38, "LDA": 2.35, "HSE06": 3.63}, "lattice_constants_A": {"r²SCAN+rVV10": [3.333, 4.855], "r²SCAN": [3.336, 4.876], "PBEsol": [3.344, 4.811], "LDA": [3.321, 4.759], "HSE06": [3.336, 4.847]}, "what_explains_them_in_r²SCAN+rVV10": {"c_over_a": 1.457, "mean_u": 0.4172, "least_and_most_buckling_of_a_column_A": [0.07, 0.55], "volume_per_cation_site_A3": 23.36, "density_g_per_cm3": 3.724, "by_element": {"Al": {"coordination": 4.0, "bond_A": 1.906, "bader_charge_e": 2.49, "born_charge_11_33_e": [2.68, 2.82], "shift_against_N_pm_per_MV_per_cm": 0.36, "shift_against_N_pm_per_percent_of_strain": 1.3}, "Zr": {"coordination": 4.4, "bond_A": 2.105, "bader_charge_e": 2.32, "born_charge_11_33_e": [3.94, 4.51], "shift_against_N_pm_per_MV_per_cm": 0.62, "shift_against_N_pm_per_percent_of_strain": 1.79}, "Sc": {"coordination": 4.1, "bond_A": 2.097, "bader_charge_e": 1.89, "born_charge_11_33_e": [3.07, 3.4], "shift_against_N_pm_per_MV_per_cm": 0.64, "shift_against_N_pm_per_percent_of_strain": 2.07}, "N": {"coordination": 3.6, "bond_A": 1.958, "bader_charge_e": -2.22, "born_charge_11_33_e": [-2.83, -3.06]}}, "largest_shear_stress_that_the_held_shape_leaves_GPa": 1.0, "vacancies'_and_guest_anions'_sites": [{"what": "cation vacancy", "bonded_sites": ["N", "N", "N", "N"], "nearest_dopant_A": 3.1, "nearest_vacancy_A": 5.6}, {"what": "cation vacancy", "bonded_sites": ["N", "N", "N", "N"], "nearest_dopant_A": 3.1, "nearest_vacancy_A": 5.6}], "effective_polar_frequency_11_33_per_cm": [586, 412], "ions'_part_of_the_permittivity_33": {"linear": 11.72, "between fields of ±1 MV/cm": 11.71}, "with_the_ions_clamped": {"e33_C_per_m2": -0.36, "C33_GPa": 360}, "ions'_part_of_e33_C_per_m2": {"linear": 3.3, "between strains of ±0.5%": 3.31}}}}, "changes": {"from": "AlN with Sc on 25% of the cation sites, stress-free", "the wurtzite phase's static permittivity along c": {"r²SCAN+rVV10": 5.31, "r²SCAN": 5.46, "PBEsol": 6.1, "LDA": 5.9, "HSE06": 5.37, "methods_agree_on_the_sign": "yes"}, "the wurtzite phase's e33, in C/m²": {"r²SCAN+rVV10": 0.69, "r²SCAN": 0.71, "PBEsol": 0.88, "LDA": 0.87, "HSE06": 0.73, "methods_agree_on_the_sign": "yes"}, "the wurtzite phase's d33 with its plane clamped, in pm/V": {"r²SCAN+rVV10": 5.72, "r²SCAN": 5.86, "PBEsol": 8.33, "LDA": 7.95, "HSE06": 6.28, "methods_agree_on_the_sign": "yes"}, "the wurtzite phase's thickness coupling kt², in %": {"r²SCAN+rVV10": 6.0, "r²SCAN": 6.3, "PBEsol": 8.8, "LDA": 8.3, "HSE06": 6.7, "methods_agree_on_the_sign": "yes"}, "the wurtzite phase's C33, in GPa": {"r²SCAN+rVV10": -49, "r²SCAN": -53, "PBEsol": -52, "LDA": -51, "HSE06": -52, "methods_agree_on_the_sign": "yes"}}, "r²SCAN+rVV10_structure_of_the_wurtzite_phase": {"cell_A": [[10.0, 0.0, 0.0], [0.0, 11.547, 0.0], [0.0, 0.0, 9.711]], "fractional_positions": {"Al": "0.9983 0.0025 0.0061; 0.1629 0.2513 0.0262; 0.9920 0.1525 0.2491; 0.9907 0.9990 0.5080; 0.9964 0.1593 0.7603; 0.0026 0.4872 0.0122; 0.1539 0.9213 0.2583; 0.0063 0.5026 0.4999; 0.1588 0.7558 0.5171; 0.9879 0.6731 0.7676; 0.1564 0.9214 0.7535; 0.3390 0.1627 0.2601; 0.5089 0.4045 0.2714; 0.5100 0.2393 0.5048; 0.3374 0.4992 0.0273; 0.4992 0.7578 0.0045; 0.5090 0.9229 0.2614; 0.5064 0.7610 0.5090; 0.5022 0.9164 0.7522; 0.8404 0.2431 0.0061; 0.6664 0.1615 0.2555; 0.6687 0.0038 0.5116; 0.8340 0.2320 0.5060; 0.6735 0.1598 0.7561; 0.8316 0.7578 0.0118; 0.8283 0.9270 0.2561; 0.6716 0.6810 0.7643; 0.8376 0.9188 0.7587", "Zr": "0.1564 0.2556 0.4613; 0.1719 0.4193 0.7371; 0.0027 0.6654 0.2356; 0.8375 0.4135 0.7161; 0.6703 0.4976 0.9809; 0.8277 0.7521 0.4941", "Sc": "0.1636 0.7538 0.9792; 0.3263 0.0021 0.0059; 0.4971 0.2533 0.9906; 0.3302 0.9857 0.4852; 0.3275 0.1599 0.7341; 0.5128 0.4208 0.7028; 0.3364 0.6844 0.2434; 0.3393 0.5076 0.4634; 0.3410 0.6760 0.7395; 0.6694 0.9986 0.9924; 0.8323 0.4030 0.2700; 0.6537 0.6598 0.2441", "N": "0.9934 0.9953 0.1999; 0.1642 0.2212 0.2224; 0.9837 0.1504 0.4442; 0.1639 0.4261 0.4934; 0.9954 0.0002 0.7024; 0.1450 0.2425 0.6898; 0.0022 0.1651 0.9574; 0.1710 0.4168 0.9654; 0.9871 0.4972 0.2014; 0.1630 0.7701 0.1904; 0.0116 0.6619 0.4532; 0.1376 0.9091 0.4528; 0.0017 0.5221 0.7018; 0.1452 0.7579 0.7194; 0.9803 0.6568 0.9662; 0.1519 0.9288 0.9456; 0.3326 0.9969 0.2318; 0.5011 0.2419 0.2119; 0.3426 0.1660 0.4636; 0.4986 0.3952 0.4678; 0.3296 0.9801 0.7046; 0.5157 0.2362 0.7043; 0.3156 0.1741 0.9517; 0.4876 0.4252 0.9428; 0.3683 0.5093 0.2248; 0.5031 0.7735 0.1958; 0.3316 0.7008 0.4725; 0.5197 0.9180 0.4562; 0.3389 0.5082 0.6898; 0.5212 0.7603 0.7036; 0.3453 0.6627 0.9657; 0.4945 0.9115 0.9446; 0.6659 0.0025 0.2066; 0.8319 0.2297 0.2004; 0.6694 0.1610 0.4529; 0.8672 0.3937 0.4857; 0.6703 0.9970 0.7121; 0.8340 0.2264 0.6997; 0.6804 0.1724 0.9480; 0.8530 0.4000 0.9464; 0.6609 0.4801 0.1968; 0.8294 0.7651 0.2134; 0.6554 0.6802 0.4508; 0.8277 0.9296 0.4533; 0.6809 0.5201 0.7468; 0.8332 0.7567 0.7122; 0.6676 0.6852 0.9667; 0.8484 0.9118 0.9520"}}, "run_times": ["one phase's search with PET-MAD, and its r²SCAN+rVV10 relaxations in our DFT code, 2 runs (94 atoms): 534 to 1,637 s each on 8 vCPUs (AMD EPYC).", "r²SCAN+rVV10 relaxations and responses to fields and strains, for 1 phase, in our DFT code (94 atoms): 889 s on 16 vCPUs (AMD EPYC).", "the phases relaxed again in r²SCAN, in our DFT code, with steps from PET-MAD (94 atoms): 69 s on 8 vCPUs (AMD EPYC).", "r²SCAN relaxations and responses to fields and strains, for 1 phase, in our DFT code (94 atoms): 571 s on 16 vCPUs (AMD EPYC).", "the phases relaxed again in PBEsol, in our DFT code, with steps from PET-MAD (94 atoms): 58 s on 8 vCPUs (AMD EPYC).", "PBEsol relaxations and responses to fields and strains, for 1 phase, in our DFT code (94 atoms): 371 s on 16 vCPUs (AMD EPYC).", "the phases relaxed again in LDA, in our DFT code, with steps from PET-MAD (94 atoms): 64 s on 8 vCPUs (AMD EPYC).", "LDA relaxations and responses to fields and strains, for 1 phase, in our DFT code (94 atoms): 411 s on 16 vCPUs (AMD EPYC).", "HSE06 relaxations and responses to fields and strains, for 1 phase, in our DFT code (94 atoms): 144 s on one H200."]}